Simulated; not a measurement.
{"formula": "CaSb4O4(SO4)2(OH)2·2H2O", "space_group": "C2/c", "property": "spin–orbit splittings at the band edges", "method": {"name": "r²SCAN with spin–orbit coupling", "program": "dft", "known_error": "In our tests on 11 semiconductors with no atom heavier than tellurium, r²SCAN's split-off energies were typically 5% under the measured ones (in Carrier and Wei, arXiv:cond-mat/0403409), while its gaps are usually too narrow, and its spin splittings have had only one test against measurement (Sakano et al., arXiv:1205.3005)."}, "notes": ["The bands, and so the gap, were made self-consistent with spin–orbit coupling, with no atom moved.", "The crystal has an inversion, which with time reversal keeps every level twofold, so no band's spins are split.", "Coordinates of k are in the reciprocal axes of the conventional cell.", "The remaining notes are on the crystal's structure and ground state.", "The gap in r²SCAN+rVV10 is typically 20 to 30% too narrow, by our tests."], "structure": {"cell": {"a": 24.43, "b": 5.539, "c": 10.154, "beta": 95.03}, "sites": [["Ca", "4e", 0, 0.1894, 0.25], ["Sb", "8f", 0.1838, 0.05, 0.238], ["Sb", "8f", 0.2068, 0.5012, 0.4909], ["H", "8f", 0.0522, 0.4068, 0.6058], ["H", "8f", 0.0545, 0.3421, 0.7577], ["H", "8f", 0.1199, 0.422, 0.2188], ["S", "8f", 0.0788, 0.0194, 0.4779], ["O", "8f", 0.0468, 0.1364, 0.8813], ["O", "8f", 0.0557, 0.4764, 0.6951], ["O", "8f", 0.06, 0.2711, 0.4511], ["O", "8f", 0.0712, 0.0501, 0.1153], ["O", "8f", 0.1389, -0.0013, 0.9609], ["O", "8f", 0.1601, 0.3901, 0.2332], ["O", "8f", 0.2379, 0.1797, 0.3848], ["O", "8f", 0.2385, 0.1818, 0.1113]], "relaxed_in": "r²SCAN+rVV10", "starting_structure": "a measured one from the Crystallography Open Database"}, "values": {"r²SCAN_gap_without_the_coupling_eV": 4.18, "r²SCAN_gap_with_the_coupling_eV": 4.14, "valence_top_at": "near k = (1, 0.21, 0)", "conduction_bottom_at": "Γ", "valence_spin_splitting_meV": 0, "valence_spin_splitting_coefficient_α_eV_Å": 0, "conduction_spin_splitting_meV": 0, "conduction_spin_splitting_coefficient_α_eV_Å": 0}, "ground_state": {"method": "r²SCAN+rVV10", "program": "dft", "energy_above_hull_meV_per_atom": 0, "magnetic_order": "none"}, "notes_on_the_results": {"notes": ["Without the coupling, neither edge is a threefold level that lies clear of the other bands, so no split-off energy is given."]}, "run_times": {"this_property": ["r²SCAN single point, 2 runs (58 atoms): 7 s (16 k-points) and 19 s (60 k-points) on 16 vCPUs (AMD EPYC).", "r²SCAN single point with band energies, 2 runs (58 atoms, 16 k-points): 19 s (bands at 29 k-points) and 20 s (bands at 23 k-points) on 16 vCPUs (AMD EPYC).", "r²SCAN+SOC single point with band energies (58 atoms, 16 k-points, with a search for the band edges over many further k-points): 44 s on 16 vCPUs (AMD EPYC).", "Together these used 29 vCPU-minutes."]}}